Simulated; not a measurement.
{"formula": "PuAm2O6", "space_group": "P-3m1", "property": "magnetic ordering temperature, exchange couplings and magnons", "method": {"name": "r²SCAN linear response, with a classical Monte Carlo", "program": "The DFT code and UppASD 6.0.2", "known_error": "Our tests had too few crystals with such spins to give its error, but a weak ferromagnet's temperature can be over ten times too high."}, "notes": ["These values belong to the calculated collinear order, which may well not be the real one, and another order would have others.", "Because of the f moments of Am and Pu, none of the figures below is given as a value.", "The spins are turned slightly, with all the electrons free to relax, and the energy is mapped on E = −Σ J e·e over pairs of unit vectors, so a positive J favours parallel spins.", "The response is on a k-mesh of 882 points, with 102 empty bands and a smearing of 0.1 eV.", "The response leaves out the U with which the crystal was relaxed.", "The Curie–Weiss temperature is much rougher than an ordering temperature, and can have the wrong sign where couplings compete.", "An element's sites are numbered as they come in the structure.", "The remaining notes are on the crystal's structure and ground state.", "Nearly all the compounds of Am from which the hull is built are copies of like elements' compounds, so a missing competing phase is likelier than usual.", "A partly filled 5f shell has several states in r²SCAN, and a calculation can end in one that is up to 0.1 eV per atom above the lowest, with another gap and another ranking of the magnetic orders. In our tests against measurement, r²SCAN bound trivalent americium too weakly, by about 0.8 eV for each Am atom, and tetravalent by 0.4. So it can make americium divalent where it really isn't.", "The ground state's moments on plutonium and americium are the spins alone, without the orbital moments that spin–orbit coupling brings. The real moments on plutonium and americium, and their order, may be quite different, or they may vanish.", "r²SCAN+U can choose the wrong magnetic order, or give one to a crystal that really has none."], "caution": "Some of these results are doubtful; see the notes after them.", "values": {"curie_temperature_K": null}, "structure": {"cell": {"a": 3.804, "c": 9.378}, "sites": [["Pu", "1a", 0, 0, 0], ["Am", "2d", "1/3", "2/3", 0.334], ["O", "2c", 0, 0, 0.2507], ["O", "2d", "1/3", "2/3", 0.0804], ["O", "2d", "1/3", "2/3", 0.5826]], "relaxed_in": "r²SCAN+U (U = 1 eV on Pu)", "starting_structure": "a guess, made by putting other elements into another crystal's structure, with its cell estimated from like compounds, by learned potentials and a fit to DFT's volumes"}, "ground_state": {"method": "r²SCAN+U", "program": "dft", "energy_above_hull_meV_per_atom": 7, "magnetic_order": "ferromagnetic"}, "notes_on_the_results": {"notes": ["An oxide or a halide without a gap is often a false metal, whose couplings can be far from the real crystal's.", "In this calculation it is a metal. Its spins are Pu 3.85 and Am 5.08 μB, with what they induce around them. The moments on O1 (0.15 μB) and O3 (0.18 μB) count as induced, and not as spins. Spin–orbit coupling is left out, and the functional describes the f moments of Am and Pu badly, so what follows may be far from the truth.", "The chief couplings in meV, each with the first atom's number of such neighbours: Pu–Pu +5.9 (6 at 3.80 Å); Am–Am +15.4 (9 at 3.81 Å), +2.2 (3 at 5.38 Å), +0.49 (6 at 6.59 Å), +0.35 (6 at 6.59 Å); Pu–Am +8.2 (6 at 3.83 Å), +0.8 (6 at 5.40 Å).", "All of one atom's couplings add up to: Pu +94.6, Am +181 meV. The model fades them out between 7 and 14 Å, and each sum is of the faded ones, though the chief couplings are given whole.", "In the model this order is stable against every small turn, so no spiral, canting or other order lies lower.", "In a classical Monte Carlo (UppASD) it orders at 497 K, against 640 K in mean field. The Curie–Weiss temperature is +622 K.", "Magnons, by UppASD's linear spin-wave theory without anisotropy: their band is 90 meV wide, and the stiffness D of ħω = Dq² is 180 meV Å², the geometric mean of three principal values that run from 160 to 190. That is an exchange stiffness A of 8.6 pJ/m. The higher magnons would be broadened by the electrons' spin flips.", "The remaining notes are on the crystal's structure and ground state.", "r²SCAN puts the filled 5f levels of americium too high and the empty ones too low, which can close a gap, and then makes its magnetic order unreliable. Such salts are usually insulators, so the real crystal may well have a gap."]}, "run_times": {"this_property": ["r²SCAN single point (9 atoms, 144 k-points, spin-polarised, light settings): 34 s on 4 vCPUs (Intel Xeon).", "r²SCAN single point with exchange couplings (9 atoms, 882 k-points, spin-polarised): 19 min on 16 vCPUs (AMD EPYC).", "UppASD, classical Heisenberg Monte Carlo temperature scan with the model's ground state and spin waves (3 spins and 480 couplings per cell, supercells of some thousands of spins): 20 s on 16 vCPUs (AMD EPYC).", "Together these used 5.2 vCPU-hours."]}}